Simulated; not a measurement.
{"formula": "GaAsO4", "space_group": "P3_121", "property": "Seebeck coefficient against doping and temperature", "of": {"carriers": "electrons"}, "method": {"name": "Boltzmann equation at a constant relaxation time, on r²SCAN's bands with spin–orbit coupling", "program": "The DFT code and BoltzTraP2 26.3.1", "known_error": "In our only tests with gaps over 1 eV in r²SCAN, on three oxides and TiCoSb, whose gaps reach 2.2 eV, it fell short of all 14 measured coefficients, typically by a third. Our checks add no k-points between the lines that a note describes, so a value can occasionally be off by several times what they show, above all where many bands cross near an edge, as in a supercell."}, "notes": ["Each mass is that of one parabolic band with as many electrons and the same conductivity or Seebeck coefficient.", "The values without an axis are for grains of all orientations side by side.", "While one sign of carrier conducts, the coefficient depends on how the relaxation time changes with energy, and not on its length. The second set of values has scattering in proportion to the density of states, which in doped crystals missed measurements by more, nearly always falling short, and sometimes had the wrong sign.", "The highest power factor is sought among the dopings of 10¹⁷ to 10²¹ per cm³ that give the coefficient the carriers' own sign, and leave the Fermi level within 0.5 eV of the gap.", "Doping only moves the Fermi level in the static crystal's bands, which is crude at 10²¹ per cm³. Phonon drag and polarons are left out, and whether the crystal can be so doped or so heated isn't calculated.", "The remaining notes are on the crystal's structure and ground state.", "The gap in r²SCAN is typically 20 to 30% too narrow, by our tests."], "values": {"net_doping_per_cm3": [1e+18, 1e+19, 1e+20, 1e+21], "seebeck_coefficient_microvolt_per_K": {"300 K": [-385, -196, -60, null], "600 K": [-475, -280, -111, null], "900 K": [-529, -332, -152, null]}, "seebeck_coefficient_with_scattering_by_density_of_states_microvolt_per_K": {"300 K": [-340, -156, -37, null], "600 K": [-427, -234, -75, null], "900 K": [-479, -283, -108, null]}, "seebeck_coefficient_by_axis_microvolt_per_K": {"a": {"300 K": [-385, -196, -60, null], "600 K": [-475, -280, -111, null], "900 K": [-529, -332, -152, null]}, "c": {"300 K": [-385, null, -60, null], "600 K": [-476, -281, -112, null], "900 K": [-529, -333, -152, null]}}, "conductivity_over_relaxation_time_1e18_per_ohm_m_s": {"300 K": [0.064, 0.64, 6.1, null], "600 K": [0.062, 0.62, 5.9, null], "900 K": [0.06, 0.6, 5.8, null]}, "conductivity_over_relaxation_time_by_axis_1e18_per_ohm_m_s": {"a": {"300 K": [0.062, 0.62, 5.8, null], "600 K": [0.06, 0.6, 5.7, null], "900 K": [0.058, 0.58, 5.6, null]}, "c": {"300 K": [0.069, null, 6.5, null], "600 K": [0.067, 0.67, 6.4, null], "900 K": [0.065, 0.65, 6.3, null]}}, "fermi_level_above_the_conduction_band_bottom_eV": {"300 K": [-0.05, 0.02, 0.17, null], "600 K": [-0.15, -0.03, 0.16, null], "900 K": [-0.28, -0.1, 0.14, null]}, "conductivity_mass_in_electron_masses": {"300 K": [0.44, 0.44, 0.47, null], "600 K": [0.45, 0.45, 0.47, null], "900 K": [0.47, 0.47, 0.49, null]}, "seebeck_mass_in_electron_masses": {"300 K": [0.43, 0.43, 0.44, null], "600 K": [0.43, 0.43, 0.44, null], "900 K": [0.44, 0.44, 0.45, null]}, "highest_power_factor_over_relaxation_time_1e10_W_per_m_K2_s": {"300 K": 2.7, "600 K": 7.5, "900 K": 13}, "doping_at_that_power_factor_per_cm3": {"300 K": 2e+19, "600 K": 7e+19, "900 K": 1e+20}, "seebeck_coefficient_at_that_power_factor_microvolt_per_K": {"300 K": -133, "600 K": -135, "900 K": -136}, "gap_of_these_bands_eV": 4.14}, "structure": {"cell": {"a": 4.999, "c": 11.439}, "sites": [["Ga", "3a", 0.451, 0, "1/3"], ["As", "3b", 0.4491, 0, "5/6"], ["O", "6c", 0.0801, 0.6825, 0.2836], ["O", "6c", 0.1014, 0.7044, 0.7949]], "relaxed_in": "r²SCAN", "starting_structure": "a measured one from the Crystallography Open Database"}, "ground_state": {"method": "r²SCAN", "program": "dft", "energy_above_hull_meV_per_atom": 0, "magnetic_order": "none"}, "notes_on_the_results": {"notes": ["The bands have a gap of 4.14 eV, against a gap of 4.13 eV without spin–orbit coupling.", "Within 0.3 eV of their bottom, the conduction bands have minima at Γ (one valley).", "The sums count the calculated bands' states within 1.2 eV of the band edges, with BoltzTraP2's limit on the Fermi function's argument (fd._FD_XMAX) set to 60. For the second set, our script finds the mean squared velocity at each energy in bins of 0.005 meV, on up to eight randomly shifted k-meshes.", "BoltzTraP2 interpolated the bands from 205 k-points that symmetry leaves distinct, and misses further points near the edges by about 1 meV. The crystal's lattice planes lie up to 11.4 Å apart, so each k-point near a band edge was put on a line of 12 across the zone, at right angles to those planes. As a check, the sums were repeated with lines of half as many, and with a Fourier series that is smoother from one line to the next, each time with other random shifts. That changes the given tables of Seebeck coefficients and conductivities by 5% or less, with a coefficient's size taken as at least 86 μV/K and at most 500. Any that it changes by over 5%, or doesn't give, is null, as is an axis's coefficient wherever its conductivity is. So is any mass or power factor that rests on one, or itself changes by over 10%, or whose best doping isn't settled.", "A Seebeck coefficient is also null where the Fermi level would lie over 0.5 eV beyond the gap, which wasn't calculated."]}, "run_times": {"this_property": ["r²SCAN+SOC single point with band energies, 2 runs (18 atoms, 50 k-points): 38 s (bands at 12 k-points) and 73 s (bands at 31 k-points) on 4 vCPUs.", "r²SCAN+SOC single point with band energies, 2 runs (18 atoms, 50 k-points): 30 s (bands at 62 k-points) and 3.2 min (bands at 146 k-points) on 16 vCPUs.", "BoltzTraP2, band interpolation and Boltzmann transport, 3 runs (18 atoms, 32 bands): from 32 s to 39 s (both of those: 205 irreducible k-points) on 4 vCPUs (AMD EPYC), summing to 1.7 min.", "BoltzTraP2, band interpolation and search for valleys (18 atoms, 32 bands, 65 irreducible k-points): 3 s on 4 vCPUs (Intel Xeon).", "Together these used 74 vCPU-minutes."]}}